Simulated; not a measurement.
{"formula": "MnCoIrGe", "space_group": "F-43m", "property": "phonon-limited electrical resistivity", "method": {"name": "Harmonic phonons and their coupling to each spin's electrons by linear response in PBEsol, without spin–orbit coupling, and then the Boltzmann equation with the spins held in the ground state's order, whose result our own script scales to the converged plasma energies", "program": "dft", "known_error": "It leaves out magnons and disorder of the spins, and in our tests it gave 0.24 to 0.79 times the measured resistivities of seven magnets that are ordered at 300 K, and Fe's current a polarisation of 21%, against 77% measured in a film (arXiv:2412.20531)."}, "notes": ["Co and Ir are ordered here on sites with like surroundings, over which a real sample may mix them at random. The resistivity is the ordered model's. Scattering by disorder is left out, and can far outweigh the phonons', so the disordered alloy's may be many times higher.", "The mesh of phonons stands for a supercell 12 Å wide.", "The current is shared between the spins by Ziman's formula, as if only phonons scattered, and no collision flipped a spin.", "Magnons and disorder of the spins are left out. They add to the resistivity and mix the two spins' currents, the more so the nearer the ordering temperature is, which isn't calculated here. Spin–orbit coupling, which mixes the spins, is left out too, and may matter with Ir.", "A magnet's phonons are interpolated plainly, with no correction from the mesh for the Fermi surface, which can put λ a fifth or more off.", "These numbers are for spins that are held in order, which can itself make directions differ. If the real crystal orders only below 300 K, or not at all, then at 300 K its current isn't polarised, and any disordered moments may scatter more than the phonons do.", "It's in PBEsol since we don't run r²SCAN's linear response on magnets.", "The remaining notes are on the crystal's structure and ground state.", "r²SCAN can give a metal moments that are too large, or that the real one lacks, and can choose the wrong order."], "caution": "Some of these results are doubtful; see the notes after them.", "structure": {"cell": {"a": 5.924}, "sites": [["Mn", "4a", 0, 0, 0], ["Co", "4c", 0.25, 0.25, 0.25], ["Ir", "4d", 0.75, 0.75, 0.75], ["Ge", "4b", 0.5, 0.5, 0.5]], "relaxed_in": "r²SCAN", "starting_structure": "a calculated one from the Open Quantum Materials Database"}, "values": {"resistivity_300K_microohm_cm": 18, "current_weighted_mean_free_path_300K_nm": null, "currents_spin_polarisation_towards_the_majority_percent": 100, "carriers_by_spin": {"majority": {"plasma_energy_eV": 4.5, "states_at_fermi_level_per_eV_per_atom": 0.26, "electron_phonon_coupling_lambda": 0.33, "transport_electron_phonon_coupling": 0.33}, "minority": {"has_next_to_no_states_at_fermi_level": true}}}, "ground_state": {"method": "r²SCAN", "program": "dft", "energy_above_hull_meV_per_atom": 0, "magnetic_order": "ferromagnetic"}, "notes_on_the_results": {"notes": ["The values aren't for the structure given, but for the one to which it relaxes again in PBEsol, where its volume is 2.2% smaller. The moments within its atoms' spheres are 5% below the ground state's, and its net moment is 5.00 μB per formula unit, against the ground state's 5.02.", "The mean free path, weighted by the current, comes out at 45.0 nm, far over the 7.93 that λ_tr and the carriers' speeds give, so it isn't among the values. A few carriers with next to nowhere to scatter to probably swamp its mean, and may make the resistivity too low.", "Any mean free path isn't scaled to the converged plasma energies, and its convergence wasn't checked. With an eighth of the points on the mesh for the Fermi surface, the resistivity differs by 23%. For any spin that carries much of the current, the full mesh's density of states is within 3% of the converged one. The phonons' own mesh wasn't refined. The phonons were calculated directly at none of the wavevectors that would double the primitive cell, so an instability there could be missed."]}, "run_times": {"this_property": ["PBEsol single point (4 atoms, 6×6×6 k-mesh, spin-polarised): 5 s on 4 vCPUs (Intel Xeon).", "PBEsol relaxation, 2 runs (4 atoms, spin-polarised, 5 steps): 11 s (9×9×9 k-mesh) and 29 s (16×16×16 k-mesh) on 4 vCPUs (Intel Xeon).", "PBEsol DFPT electron–phonon coupling with its ground state and Boltzmann resistivity (4 atoms, 9×9×9 k-mesh, 3×3×3 q-mesh, 24×24×24 fine k- and q-mesh, spin-polarised): 8.2 min on 16 vCPUs (Intel Xeon).", "Together these used 2.2 vCPU-hours."]}}